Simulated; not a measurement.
{"formula": "ZnSeO3", "space_group": "Pbca", "property": "surface energy and band edges", "of": {"face": "(1 0 0)", "termination": "O, with Se at 0.80 Å beneath it as cut"}, "method": {"name": "r²SCAN on a slab, with HSE06 for the band edges that are marked so", "program": "dft", "known_error": "In our tests on ten faces, ionisation energies were on average 0.4 eV off in HSE06 and 0.8 in r²SCAN, and up to 1.1 and 1.7 too low (MgO), and seven faces' affinities 0.3 and 0.4 eV off on average, and up to 0.9 and 1.2; the surface energy is untested."}, "notes": ["The band edges are the crystal's own, and leave out the face's states in the gap.", "The cut isn't flat, but goes round some atoms.", "The cut breaks 9.2 Zn–O (2.11 to 2.18 Å) bonds per nm², for the two new faces together.", "The slab is bare and stoichiometric. A learned potential (PET-OMat) chose its cut and starting positions, from which r²SCAN relaxed it, with its middle held. A reconstruction may have been missed.", "The remaining notes are on the crystal's structure and ground state.", "The gap in r²SCAN is typically 20 to 30% too narrow, by our tests."], "caution": "The crystal's structure or ground state is in some doubt; see the notes after the results.", "structure": {"cell": {"a": 6.222, "b": 11.983, "c": 7.246}, "sites": [["Zn", "8c", 0.1344, 0.0953, 0.1083], ["Se", "8c", 0.1098, 0.1425, 0.5439], ["O", "8c", 0.0185, 0.5933, 0.153], ["O", "8c", 0.1585, 0.5654, 0.5292], ["O", "8c", 0.1996, 0.233, 0.9666]], "relaxed_in": "r²SCAN", "starting_structure": "a measured one from the Crystallography Open Database", "slab": {"atoms": 120, "thickness_A": 18.7, "surface_cell": {"a": 7.25, "b": 11.98, "gamma": 90.0}}}, "values": {"surface_energy_J_per_m2": 0.34, "ionisation_energy_eV": 7.58, "electron_affinity_eV": 2.89, "ionisation_energy_hse06_eV": 8.26, "electron_affinity_hse06_eV": 2.47, "gap_at_face_eV": 4.56, "filled_surface_states_above_valence_top_eV": 0.13, "tensile_surface_stress_averaged_over_directions_N_per_m": 1.1, "outer_atoms_move_out_from_slab_middle_A": {"O": 0.0}}, "ground_state": {"method": "r²SCAN", "program": "dft", "energy_above_hull_meV_per_atom": 0, "magnetic_order": "none"}, "notes_on_the_results": {"notes": ["The remaining notes are on the crystal's structure and ground state.", "Only estimates put some other structures of this formula higher, so one may still be lower. They rest partly on a stored DFT result in the DFT code's r²SCAN+rVV10, shifted by a fit to the scale of the DFT code's r²SCAN, and partly on a structure that a learned potential relaxed, and DFT didn't."]}, "run_times": {"this_property": ["The learned potential PET-OMat, first guess at the structure, which DFT may not use (40 atoms): 13 s on 4 vCPUs (Intel Xeon).", "The learned potential PET-OMat, screening and relaxations of candidate slabs, 4 runs: from 71 s (at most 128 atoms, 1 face) to 17 min (at most 128 atoms, 12 faces) on 16 vCPUs, summing to 28 min.", "r²SCAN relaxation in a fixed cell (80 atoms, 6 k-points, cell with vacuum, 6 steps): 80 s on 16 vCPUs (AMD EPYC).", "r²SCAN single point, 2 runs: 63 s (40 atoms, 24 k-points) and 96 s (80 atoms, 6 k-points, cell with vacuum) on 4 vCPUs.", "r²SCAN relaxation in a fixed cell, 7 runs (cell with vacuum): from 11 s (40 atoms, 9 k-points, 5 steps) to 79 s (120 atoms, 6 k-points, 5 steps) on 16 vCPUs (AMD EPYC), summing to 5.2 min.", "r²SCAN single point, 8 runs (cell with vacuum): from 13 s (40 atoms, 12 k-points) to 60 s (120 atoms, 8 k-points) on 16 vCPUs (AMD EPYC), summing to 4.0 min.", "r²SCAN single point, 5 runs (40 atoms): from 30 s (4 k-points, cell with vacuum) to 47 s (12 k-points, cell with vacuum) on 4 vCPUs (AMD EPYC), summing to 3.0 min.", "r²SCAN single point with band energies, 4 runs (cell with vacuum): from 47 s (80 atoms, 12 k-points, bands at 16 k-points) to 4.0 min (120 atoms, 8 k-points, bands at 14 k-points) on 16 vCPUs, summing to 7.8 min.", "r²SCAN single point with band energies, 2 runs (40 atoms, bands at 1 k-point): 19 s (12 k-points) and 21 s (18 k-points) on 4 vCPUs (AMD EPYC).", "HSE06 single point with band energies (40 atoms, 12 k-points, bands at 4 k-points): 55 s on 16 vCPUs (AMD EPYC).", "HSE06 single point, 4 runs (4 k-points, cell with vacuum): from 25 s (40 atoms) to 2.6 min (80 atoms) on 16 vCPUs (AMD EPYC), summing to 5.8 min.", "Together these used 15 vCPU-hours.", "These runs were for 4 cuts of its faces together."]}}